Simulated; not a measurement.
{"reaction": "Ba(OEt)2 → BaH(OEt) + MeCHO", "what": "β-Hydride elimination from OEt in diethoxobarium, in the gas", "ligands": {"OEt": "ethoxo"}, "about": "Each species is calculated as one uncharged molecule in vacuum, in its lowest form found, whatever its form in a real solid, liquid or vapour. Molecules are chosen to fill series, and some have never been made.", "series": ["β-Hydride elimination from OEt in M(OEt)2, in the gas", "β-Hydride elimination from X in BaX2, in the gas"], "method": {"program": "The DFT code, in Gaussian basis sets, with all electrons and scalar relativity (X2C).", "structures": "Shapes, conformers and spins were searched with the learned potential OrbMol-v2. The lowest few of each spin were then relaxed in PBE0-D3(BJ), which also gave the harmonic vibrations. That used x2c-TZVPPall on C and H, and the energies' basis on other atoms.", "energies": "Single points on those structures, each with a search for lower electronic states, in x2c-TZVPPall (quadruple zeta from K on) with added diffuse functions, and with no counterpoise correction. Open shells are unrestricted, and so is a singlet where that lowers it. Each species has the spin that is lowest in ωB97M-V, which is the main method. ωB97M(2) is a double hybrid.", "CCSD(T)": "On restricted Hartree–Fock orbitals, in x2c-TZVPPall, plus MP2's change on going to x2c-QZVPPall with added diffuse functions. Hf to Hg instead have cc-pwCVTZ-PP and cc-pwCVQZ-PP, with core potentials. The valence is correlated, with any shells just under it, and the rest is frozen. It isn't extrapolated to a complete basis.", "thermal_terms": "An ideal gas at 1 bar, of rigid rotors with PBE0-D3(BJ)'s unscaled harmonic vibrations. The entropy of modes under about 100 cm⁻¹ is damped by Grimme's formula. Only one conformer counts, so entropies and free energies of floppy molecules are rough. All the methods share these terms, and the spin–orbit shift.", "charges_and_bond_orders": "Intrinsic charges and spin populations come from the DFT code's own form of intrinsic atomic orbitals, and bond orders are Wiberg–Mayer indices in similar orbitals.", "spin_orbit_coupling": "Its shift is that of self-consistent two-component PBE0, in a triple-zeta basis with spin–orbit core potentials on heavy atoms. A light degenerate radical has its first-order lowering instead, and a free F, Cl or Br atom has its hydride's shift plus that lowering (an atom's from the DFT code's built-in PBE atom)."}, "check_against_measurements": "This kind of step is unchecked, as the check had no such case. On 16 measured enthalpies of reductive elimination (of H2, CH4, SiH4 or a halogen, mostly from groups 13 and 14), ωB97M-V is off by a mean of 11 kJ/mol (3.7%), and passes the marks that were set beforehand.", "check_of_the_search": "Of 139 random reactions that were searched again, with 2.5 times the effort and other random starts, 0 of 263 species and 2 of 32 saddles came out over 4 kJ/mol lower. The largest fall in a barrier was 41 kJ/mol (13%). The reaction enthalpies moved by a mean of 0.1 kJ/mol (0.04%). That leaves out 1 whose repeat hadn't ended.", "products_less_reactants": {"enthalpy_at_298_K_kJ_per_mol": {"ωB97M-V": 225.3, "PBE0-D3(BJ)": 233.5, "r²SCAN-D4": 232.3, "ωB97M(2)": 230.2, "CCSD(T)": 229.4}, "agreement": "The 5 values agree on its sign. They span 8 kJ/mol, or 4% of ωB97M-V's.", "its_parts_kJ_per_mol": {"ωB97M-V electronic energy": 249.1, "spin–orbit shift": 0.0, "PBE0-D3(BJ) zero-point energy": -25.8, "heating to 298 K": 1.9}, "PBE0-D3(BJ)_entropy_at_298_K_J_per_mol_K": 168, "ωB97M-V_Gibbs_energy_at_1_bar_kJ_per_mol": {"298 K": 175, "500 K": 138, "700 K": 101}, "D3(BJ)_dispersion's_part_of_PBE0's_value_kJ_per_mol": 6.9}, "barrier": {"path": "One step, in the reactant's spin, in which a hydrogen moves from the ligand's β carbon to the centre, through a four-membered ring. No other mechanism was searched, and one may be faster.", "no_result": "In 48 tries the learned potential OrbMol-v2 found no saddle point that joins these reactants and products. That doesn't show that there is none."}, "species": [{"species": "Ba(OEt)2", "name": "diethoxobarium", "formula": "C4H10BaO2", "spin": "singlet", "starts_relaxed": {"by the learned potential": 32, "by DFT, until clearly higher": 3}, "in_PBE0-D3(BJ)": {"bonds_to_the_centre": [{"ligand": "OEt", "count": 2, "distances_Å": {"Ba–O": 2.253}, "bond_order": 0.33, "relaxed_force_constant_N_per_m": 175, "ligand's_intrinsic_charge_e": -0.97}], "angles_degrees": {"O–Ba–O": [119]}, "centre's_charge_e": {"intrinsic": 1.95, "Bader": 1.58}, "dipole_moment_D": 5.55, "highest_filled_level_eV": -6.12, "orbital_gap_eV": 5.01, "zero_point_energy_kJ_per_mol": 360.0, "entropy_at_298_K_J_per_mol_K": 455, "strongest_harmonic_infrared_bands_[cm⁻¹,km/mol]": [[322, 196], [1171, 413], [1193, 240], [2932, 362], [3107, 198]], "atoms_Å": "Ba 0.000 0.000 0.000; C 4.094 0.636 0.939; C 3.573 -0.507 0.084; O 2.194 -0.513 -0.005; H 3.778 1.596 0.524; H 3.697 0.563 1.955; H 5.186 0.628 0.997; H 3.940 -1.458 0.507; H 4.029 -0.431 -0.918; C 0.576 3.917 1.512; C -0.668 3.462 0.766; O -0.628 2.117 0.447; H 1.469 3.739 0.908; H 0.531 4.984 1.752; H 0.686 3.360 2.446; H -0.775 4.076 -0.143; H -1.552 3.690 1.386"}}, {"species": "BaH(OEt)", "name": "ethoxohydridobarium", "formula": "C2H6BaO", "spin": "singlet", "starts_relaxed": {"by the learned potential": 32, "by DFT, until clearly higher": 3}, "in_PBE0-D3(BJ)": {"bonds_to_the_centre": [{"ligand": "H", "count": 1, "distances_Å": {"Ba–H": 2.305}, "bond_order": 0.56, "relaxed_force_constant_N_per_m": 67, "ligand's_intrinsic_charge_e": -0.76}, {"ligand": "OEt", "count": 1, "distances_Å": {"Ba–O": 2.215}, "bond_order": 0.35, "relaxed_force_constant_N_per_m": 197, "ligand's_intrinsic_charge_e": -0.98}], "angles_degrees": {"H–Ba–O": [115]}, "centre's_charge_e": {"intrinsic": 1.74, "Bader": 1.51}, "dipole_moment_D": 6.43, "highest_filled_level_eV": -5.03, "orbital_gap_eV": 3.76, "zero_point_energy_kJ_per_mol": 188.4, "entropy_at_298_K_J_per_mol_K": 361, "strongest_harmonic_infrared_bands_[cm⁻¹,km/mol]": [[243, 227], [325, 154], [1086, 722], [1099, 167], [1183, 281]], "atoms_Å": "Ba 0.000 0.000 0.000; H 0.137 2.069 1.006; C 4.185 -1.037 -0.407; C 3.120 -0.976 -1.487; O 1.865 -0.697 -0.970; H 5.168 -1.256 -0.831; H 3.946 -1.817 0.320; H 4.243 -0.084 0.124; H 3.108 -1.936 -2.029; H 3.411 -0.213 -2.227"}}, {"species": "MeCHO", "name": "acetaldehyde", "formula": "C2H4O", "smiles": "CC=O", "spin": "singlet"}], "run_times": ["search over shapes, conformers and spins, with the learned potential OrbMol-v2, 3 runs (7 to 17 atoms): 18 to 73 s each on 4 vCPUs (AMD EPYC).", "PBE0-D3(BJ) relaxations and vibrations, in the DFT code (17 atoms): 303 s on 8 vCPUs (AMD EPYC).", "single points in four functionals, with PBE0's charges and bond orders, in the DFT code (17 atoms): 140 s on 8 vCPUs (AMD EPYC).", "PBE0-D3(BJ) relaxations and vibrations, in the DFT code, 2 runs (7 to 10 atoms): 23 to 206 s each on 4 vCPUs (AMD EPYC).", "single points in four functionals, with PBE0's charges and bond orders, in the DFT code, 2 runs (7 to 10 atoms): 18 to 105 s each on 4 vCPUs (AMD EPYC).", "PBE0 single points without and with spin–orbit coupling, in the DFT code (17 atoms): 10 s on 8 vCPUs (AMD EPYC).", "CCSD(T) in a triple-zeta basis, and MP2 in a quadruple-zeta one, in the DFT code, 2 runs (10 to 17 atoms): 37 to 417 s each on 16 vCPUs (AMD EPYC).", "PBE0 single points without and with spin–orbit coupling, in the DFT code, 2 runs (7 to 10 atoms): 4 to 10 s each on 4 vCPUs (AMD EPYC).", "CCSD(T) in a triple-zeta basis, and MP2 in a quadruple-zeta one, in the DFT code (7 atoms): 10 s on 4 vCPUs (AMD EPYC).", "search for the saddle point, with the learned potential OrbMol-v2 (17 atoms): 541 s on 4 vCPUs (AMD EPYC)."]}